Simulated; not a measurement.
{"formula": "Cs3Co2F9", "space_group": "C2/c", "property": "orbital make-up of the electronic states", "method": {"name": "r²SCAN+U (U = 2.3 eV on Co), with Löwdin's projections of the states", "program": "our DFT code", "known_error": "In our tests on eleven compounds of Cr to Ni, VASP's U, which acts on other orbitals than our DFT code's, gave the d states 1 to 9 points more of the valence edge, in one made the lowest empty state another band's, and moved the d states' centre up by up to 0.4 eV and the anion's p down by up to 0.6 in the five where those were compared, while another choice of orbitals often changes a share by 10 to 60% of itself."}, "notes": ["Our DFT code projects the states on free atoms' orbitals, made orthogonal by Löwdin's method, and our own script averages over energy, so counts and shares are approximate.", "A shell's centre is the mean energy of the middle 80% of its filled states, over all its element's atoms, and its marks are the means around their 10% and 90% points. Its count includes its share of the bonds, so a formally empty shell has one too.", "What a shell has below the lowest energy that is counted, as in the 2s bands of N, O and F, is left out, so its count can be short.", "Energies are from the valence-band top, and states are counted down to −12 eV, or −17 for Cs 5p. A shell may have gaps between its marks, so its centre is a mean and needn't be a level. Weight in a distant band can pull a mark far out, and the centre too.", "The U lowers the filled states of the shell that it acts on and raises the empty ones, so these figures depend on its size.", "The shares of the highest filled and the lowest empty state are means over any states that are degenerate with them. Those within 0.3 eV can differ, since a flatter band nearby can outweigh that state.", "The rest of the states lies in shells that aren't named, such as most elements' outer s, or in no orbital, as between the atoms. Most metals' empty p shells aren't projected on, so their neighbours' counts and shares take in part of that weight.", "The empty d shell of Cs isn't projected on, so the other atoms' shares take in part of that weight.", "These states are calculated without spin–orbit coupling, which would split Cs 5p.", "The remaining notes are on the crystal's structure and ground state.", "In our tests on five chlorides and bromides, the gap in r²SCAN with a U was up to 1.5 eV too narrow. We have tested no fluoride, whose gap may be several eV too narrow.", "r²SCAN+U can choose the wrong magnetic order, or give one to a crystal that really has none.", "With a U, an order of the d orbitals can distort a crystal far more than it really does."], "caution": "The crystal's structure or ground state is in some doubt; see the notes after the results.", "values": {"filled_shells": {"Cs 5p": {"electrons_per_atom": 6.0, "centre_eV": -4.96, "lower_mark_eV": -5.4, "upper_mark_eV": -3.6}, "Co 3d": {"electrons_per_atom": 6.6, "centre_eV": -4.38, "lower_mark_eV": -6.5, "upper_mark_eV": -0.6}, "F 2p": {"electrons_per_atom": 5.7, "centre_eV": -2.12, "lower_mark_eV": -4.3, "upper_mark_eV": -0.8}}, "shares_within_0.3_eV_of_the_valence_band_top_percent": {"F 2p": 51, "Co 3d": 48, "the rest": 2}, "shares_within_0.3_eV_of_the_conduction_band_bottom_percent": {"Co 3d": 84, "F 2p": 15, "the rest": 1}, "shares_of_the_highest_filled_state_percent": {"F 2p": 52, "Co 3d": 47, "the rest": 1}, "shares_of_the_lowest_empty_state_percent": {"Co 3d": 80, "F 2p": 19, "the rest": 1}, "other_spins_edge_below_the_valence_band_top_eV": 0.33, "other_spins_edge_above_the_conduction_band_bottom_eV": 4.61, "top_and_bottom_have_opposite_spins": false}, "structure": {"cell": {"a": 11.609, "b": 10.949, "c": 7.966, "beta": 94.43}, "sites": [["Cs", "4e", 0, 0.0874, 0.25], ["Cs", "8f", 0.1721, 0.4239, 0.0945], ["Co", "8f", 0.0969, 0.2516, 0.653], ["F", "4e", 0, 0.6116, 0.25], ["F", "8f", 0.0655, 0.1826, 0.8812], ["F", "8f", 0.0751, 0.3208, 0.4441], ["F", "8f", 0.1596, 0.1022, 0.5867], ["F", "8f", 0.2298, 0.3173, 0.7543]], "relaxed_in": "r²SCAN+U (U = 2.3 eV on Co)", "starting_structure": "a calculated one from the Alexandria database"}, "ground_state": {"method": "r²SCAN+U", "program": "our DFT code", "energy_above_hull_meV_per_atom": 10, "magnetic_order": "ferromagnetic", "kind_of_order_is_decided_in_this_method": false}, "notes_on_the_results": {"notes": ["The highest energy at which Cs 5p holds most of the states is −4.55 eV, with no empty range between that and the next filled states.", "The remaining notes are on the crystal's structure and ground state.", "The crystal's relaxation began in space group R-3c with 28 atoms in the primitive cell, and didn't keep that symmetry.", "The magnetic order is undecided, since the lowest states are too close to rank with confidence.", "The electrons with a U may settle in several states, and this is the lowest that a search found in this cell."]}, "run_times": {"this_property": ["Our DFT code, r²SCAN+U single point with density of states (28 atoms, 4×4×4 k-mesh, 7×7×7 k-mesh for the density of states, spin-polarised): 2.2 min on 16 vCPUs (AMD EPYC)."]}}